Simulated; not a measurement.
{"material": "amorphous Sc₂O₃ on monolayer MoS₂", "family": "amorphous insulators on monolayer channels", "design": {"channel": "MoS2", "host": "Sc", "guest": null, "share": 0.2, "nitrogen": 0}, "what": "one periodic stack of amorphous Sc₂O₃ and monolayer MoS₂, with two interfaces", "formula": "Mo12Sc46H8O73S24", "method": "A stack is periodic, with one perfect trigonal prismatic sheet of 12 formula units between the two faces of a film of the insulator. The film was melted and quenched alone by the learned potential PET-MAD, with every mass set to 25 u, and four hydrogens on each face, which extra anions balance (two H₂O in an oxide). Restraints kept it within 21 Å, the anions apart, and each hydrogen on an anion near its face. That potential, with D3's dispersion, laid the sheet on the film and set the stack's height. Then r²SCAN+rVV10 relaxed its atoms for up to about eight steps at Γ, and r²SCAN at one other k-point lined up the sheet and the film's middle by the potentials at their atoms. The insulator's edges are medians over 6 cells of the glass alone, which PET-MAD quenched and r²SCAN relaxed. They are from PBE0 with 1/ε∞ of exact exchange, in one snapshot of PET-MAD's zero-point and 300 K vibrations. The sheet is cut from the 2H crystal, as r²SCAN+rVV10 relaxes that. Its edges are the free sheet's in HSE06, each moved as spin–orbit coupling moves r²SCAN's. The code is our DFT code, but for the crystal, the spin–orbit shifts and the glass's ε∞, which are VASP's.", "check_against_measurements": {"summary": "This method failed its check, against 20 barriers for holes by photoemission on MoS₂ and WS₂ of one or more layers. A change of insulator was 1.31 eV off (root mean square), where 0.5 was allowed and predicting no change gives 1.28. The values were 1.0 eV off, and the worst, one each of TiO₂ and ZnO, 2.5 eV. Three changes of channel on silica were 0.95 eV off, against 0.57. Six conduction edges by internal photoemission were from 0.4 eV too low to 1.4 eV too high. These figures are from before hydrogen was tethered to the anions in the melt. The channel's gap, which the barrier for electrons subtracts, is unchecked, as are the density, the permittivity and the bonds.", "properties": {}}, "caveats": ["The barriers rest on the dipoles of the film's faces, which the potential and the assumed amount of hydrogen set, and the standard errors leave that out. The potential feels no long-range field, and nothing keeps a film unpolarised. So a stack's barriers are for the film's middle, between faces whose own can differ by 2 eV. An insulator that is grown on a sheet may meet it quite differently, and its screening of the sheet's gap isn't included.", "A stack has a gap if r²SCAN gives it over 0.3 eV at its one k-point. The others are averaged in, and the mean is unsound if they are the majority.", "By our own rule, a cell is partly crystallised if its cations' strongest Bragg peak is over half a perfect crystal's. Glassy ones have 0.15 to 0.4 of it, and some lie between.", "The hybrid's gaps of these glasses can miss those of real films by about 2 eV either way. Silica's is 9.9 eV against a measured 8.9 (Afanas'ev and Stesmans, 2000).", "The quick quench leaves defects in some films, such as molecules of water, or silicon with under four anions."], "this_stack": {"electron_barrier_ev": 2.822, "hole_barrier_ev": 0.866, "r2scan_gap_at_one_k_point_ev": 1.914}, "mean_of_all_stacks": {"electron_barrier_ev": 2.742, "hole_barrier_ev": 0.947, "percent_with_a_gap": 100.0}, "partly_crystallised": false, "strongest_bragg_peak_of_the_cations": 0.324, "closest_pair_across_without_hydrogen": {"atoms": "S–O", "angstrom": 2.81}, "hydrogens_on_no_anion": 0, "oxygens_with_two_or_more_hydrogens": 0, "quench_ps": 14.1, "structure_from_learned_potential": {"lattice_angstrom": [[11.0, 0.0, 0.0], [-5.5, 9.526, 0.0], [0.0, 0.0, 23.152]], "sites_fractional": [["Mo", 0.1872, 0.6693, 0.0561], ["S", 0.8581, 0.3355, 0.992], ["S", 0.8549, 0.3361, 0.1247], ["Mo", 0.3524, 0.0012, 0.0568], ["S", 0.0197, 0.668, 0.9892], ["S", 0.0214, 0.6702, 0.1238], ["Mo", 0.1873, 0.169, 0.0556], ["S", 0.8554, 0.8363, 0.9891], ["S", 0.8539, 0.838, 0.1225], ["Mo", 0.354, 0.5033, 0.055], ["S", 0.0202, 0.1712, 0.9894], ["S", 0.0212, 0.1686, 0.1235], ["Mo", 0.5199, 0.8368, 0.0555], ["S", 0.1861, 0.5023, 0.9889], ["S", 0.1902, 0.5047, 0.1236], ["Mo", 0.5197, 0.3354, 0.0567], ["S", 0.1873, 0.0021, 0.9887], ["S", 0.1868, 0.0032, 0.1237], ["Mo", 0.6876, 0.6711, 0.0559], ["S", 0.3548, 0.3356, 0.9879], ["S", 0.3531, 0.3369, 0.1228], ["Mo", 0.8534, 0.0032, 0.0556], ["S", 0.5219, 0.6713, 0.9878], ["S", 0.52, 0.6702, 0.1223], ["Mo", 0.6872, 0.1687, 0.0574], ["S", 0.353, 0.8363, 0.9888], ["S", 0.3535, 0.8354, 0.1231], ["Mo", 0.8553, 0.5029, 0.0574], ["S", 0.5194, 0.1676, 0.9908], ["S", 0.5194, 0.1691, 0.124], ["Mo", 0.021, 0.8358, 0.0562], ["S", 0.6878, 0.5034, 0.9906], ["S", 0.6868, 0.504, 0.1236], ["Mo", 0.0232, 0.3371, 0.0577], ["S", 0.6867, 0.0047, 0.9889], ["S", 0.6864, 0.0015, 0.1235], ["O", 0.7525, 0.7516, 0.7722], ["Sc", 0.806, 0.3216, 0.8183], ["O", 0.5423, 0.1663, 0.4371], ["Sc", 0.7437, 0.9016, 0.5867], ["O", 0.0007, 0.3853, 0.3379], ["Sc", 0.9023, 0.5128, 0.5134], ["O", 0.1404, 0.304, 0.5312], ["O", 0.9462, 0.0503, 0.5602], ["O", 0.7552, 0.4481, 0.3371], ["O", 0.398, 0.2291, 0.6806], ["Sc", 0.5756, 0.2474, 0.3536], ["O", 0.2161, 0.5685, 0.6006], ["O", 0.3029, 0.7427, 0.4933], ["Sc", 0.5224, 0.3261, 0.8538], ["O", 0.5759, 0.5272, 0.6031], ["Sc", 0.7674, 0.8834, 0.4265], ["Sc", 0.6183, 0.7758, 0.7169], ["Sc", 0.321, 0.6226, 0.7772], ["Sc", 0.0024, 0.888, 0.5597], ["O", 0.3015, 0.3608, 0.633], ["O", 0.0307, 0.6669, 0.389], ["O", 0.8002, 0.8995, 0.6697], ["O", 0.4379, 0.5896, 0.7104], ["Sc", 0.6251, 0.5978, 0.5198], ["O", 0.7944, 0.2931, 0.5215], ["O", 0.1566, 0.9493, 0.7451], ["Sc", 0.3732, 0.1693, 0.4715], ["Sc", 0.2027, 0.0487, 0.8234], ["Sc", 0.117, 0.6607, 0.6285], ["Sc", 0.908, 0.9016, 0.3075], ["Sc", 0.5669, 0.9387, 0.3413], ["Sc", 0.209, 0.5076, 0.5174], ["O", 0.5173, 0.379, 0.3868], ["O", 0.2028, 0.391, 0.7494], ["Sc", 0.4511, 0.3116, 0.5915], ["O", 0.7474, 0.9333, 0.3371], ["Sc", 0.4891, 0.9547, 0.7835], ["O", 0.8557, 0.7703, 0.2468], ["O", 0.127, 0.5937, 0.7144], ["O", 0.0665, 0.8349, 0.8423], ["O", 0.9353, 0.0557, 0.7566], ["O", 0.6298, 0.3233, 0.7891], ["O", 0.0551, 0.5127, 0.4755], ["O", 0.0932, 0.1252, 0.8611], ["O", 0.9803, 0.299, 0.8197], ["Sc", 0.2206, 0.166, 0.34], ["Sc", 0.4046, 0.5778, 0.6184], ["Sc", 0.2029, 0.6654, 0.4174], ["Sc", 0.1022, 0.2101, 0.6095], ["O", 0.5952, 0.9229, 0.4287], ["Sc", 0.9585, 0.5314, 0.3232], ["O", 0.6863, 0.1447, 0.3369], ["O", 0.7714, 0.5637, 0.476], ["O", 0.8156, 0.7399, 0.5826], ["O", 0.2917, 0.7916, 0.7885], ["Sc", 0.5929, 0.2638, 0.7063], ["O", 0.9101, 0.509, 0.6054], ["O", 0.3796, 0.123, 0.3185], ["O", 0.6244, 0.5344, 0.8476], ["Sc", 0.1896, 0.3338, 0.8329], ["O", 0.985, 0.2699, 0.6542], ["O", 0.0793, 0.7563, 0.5541], ["Sc", 0.0352, 0.1405, 0.4785], ["Sc", 0.4773, 0.7387, 0.4712], ["Sc", 0.7097, 0.5621, 0.394], ["O", 0.7256, 0.0769, 0.6175], ["O", 0.4005, 0.0791, 0.8513], ["O", 0.4249, 0.587, 0.5322], ["Sc", 0.2957, 0.8992, 0.5342], ["Sc", 0.6517, 0.1033, 0.4806], ["Sc", 0.9519, 0.8967, 0.7151], ["O", 0.6877, 0.0899, 0.8326], ["O", 0.3002, 0.5544, 0.4302], ["O", 0.4615, 0.0493, 0.7101], ["O", 0.2365, 0.9517, 0.4597], ["Sc", 0.272, 0.0221, 0.6706], ["Sc", 0.3766, 0.3814, 0.7199], ["O", 0.5418, 0.7893, 0.6277], ["O", 0.6413, 0.3138, 0.6217], ["Sc", 0.0858, 0.7216, 0.7701], ["O", 0.6328, 0.4799, 0.7087], ["O", 0.3242, 0.1089, 0.5594], ["O", 0.3142, 0.5303, 0.8496], ["O", 0.4516, 0.9218, 0.2639], ["O", 0.2921, 0.8667, 0.6291], ["O", 0.5134, 0.992, 0.5444], ["Sc", 0.7544, 0.5655, 0.7771], ["O", 0.2941, 0.3802, 0.3362], ["O", 0.3411, 0.2748, 0.8039], ["O", 0.9248, 0.6951, 0.704], ["O", 0.1162, 0.6995, 0.2712], ["O", 0.9186, 0.5336, 0.7999], ["O", 0.5775, 0.6334, 0.4284], ["Sc", 0.0248, 0.3885, 0.7283], ["Sc", 0.894, 0.0702, 0.8388], ["O", 0.0871, 0.0059, 0.6409], ["O", 0.2236, 0.202, 0.4287], ["Sc", 0.8881, 0.1791, 0.3485], ["O", 0.8457, 0.7759, 0.3795], ["Sc", 0.0519, 0.8509, 0.4151], ["Sc", 0.808, 0.2875, 0.6052], ["O", 0.0234, 0.1198, 0.3154], ["O", 0.6178, 0.9576, 0.7194], ["Sc", 0.8163, 0.0915, 0.6984], ["O", 0.7733, 0.8977, 0.8799], ["O", 0.5214, 0.7778, 0.797], ["O", 0.6765, 0.8146, 0.5092], ["O", 0.7999, 0.2723, 0.7236], ["O", 0.3456, 0.8237, 0.3642], ["O", 0.9675, 0.9292, 0.4718], ["O", 0.1121, 0.9404, 0.3373], ["O", 0.8711, 0.1136, 0.4337], ["Sc", 0.7642, 0.567, 0.6391], ["Sc", 0.274, 0.9017, 0.3069], ["Sc", 0.5129, 0.9544, 0.6358], ["O", 0.4661, 0.3698, 0.5052], ["Sc", 0.387, 0.4328, 0.4197], ["O", 0.6971, 0.3215, 0.8912], ["Sc", 0.6347, 0.7252, 0.848], ["H", 0.145, 0.6754, 0.2358], ["H", 0.4975, 0.9827, 0.2317], ["H", 0.839, 0.7052, 0.2168], ["H", 0.2187, 0.4005, 0.3303], ["H", 0.0195, 0.797, 0.8783], ["H", 0.6616, 0.0836, 0.8728], ["H", 0.3934, 0.0302, 0.8869], ["H", 0.7472, 0.3805, 0.9234]]}, "structure_after_r2scan": {"lattice_angstrom": [[11.0, 0.0, 0.0], [-5.5, 9.526, 0.0], [0.0, 0.0, 23.152]], "sites_fractional": [["Mo", 0.2055, 0.7098, 0.0593], ["S", 0.8749, 0.3773, 0.994], ["S", 0.8728, 0.3771, 0.1281], ["Mo", 0.3708, 0.0426, 0.0607], ["S", 0.0381, 0.7097, 0.9923], ["S", 0.0393, 0.7109, 0.1272], ["Mo", 0.2054, 0.2102, 0.0592], ["S", 0.8746, 0.8781, 0.9912], ["S", 0.8717, 0.8793, 0.1259], ["Mo", 0.3728, 0.5442, 0.0586], ["S", 0.0398, 0.2129, 0.9918], ["S", 0.0386, 0.2089, 0.1269], ["Mo", 0.5393, 0.8775, 0.0583], ["S", 0.2049, 0.5431, 0.9918], ["S", 0.2081, 0.5451, 0.1273], ["Mo", 0.5385, 0.3767, 0.0598], ["S", 0.2054, 0.0429, 0.9923], ["S", 0.2041, 0.0437, 0.1277], ["Mo", 0.707, 0.712, 0.0586], ["S", 0.3726, 0.3762, 0.9912], ["S", 0.3717, 0.3775, 0.1265], ["Mo", 0.8724, 0.0443, 0.0582], ["S", 0.5397, 0.7107, 0.9907], ["S", 0.5399, 0.7115, 0.1258], ["Mo", 0.7053, 0.2105, 0.0603], ["S", 0.3712, 0.8776, 0.9917], ["S", 0.3726, 0.8752, 0.1266], ["Mo", 0.8727, 0.5438, 0.0603], ["S", 0.5358, 0.2074, 0.9938], ["S", 0.5383, 0.2103, 0.128], ["Mo", 0.0383, 0.8771, 0.0598], ["S", 0.7065, 0.5432, 0.9925], ["S", 0.7054, 0.545, 0.1268], ["Mo", 0.0405, 0.3778, 0.0607], ["S", 0.7058, 0.0464, 0.9912], ["S", 0.7055, 0.0425, 0.1265], ["O", 0.7461, 0.7418, 0.7728], ["Sc", 0.7976, 0.3097, 0.8189], ["O", 0.5397, 0.1551, 0.4357], ["Sc", 0.7384, 0.8904, 0.5853], ["O", 0.9996, 0.3776, 0.336], ["Sc", 0.9007, 0.5055, 0.5132], ["O", 0.1345, 0.2914, 0.5307], ["O", 0.9415, 0.037, 0.5595], ["O", 0.7536, 0.4396, 0.3342], ["O", 0.3917, 0.2159, 0.6797], ["Sc", 0.5752, 0.2379, 0.3521], ["O", 0.2104, 0.5557, 0.5992], ["O", 0.2984, 0.7289, 0.4906], ["Sc", 0.513, 0.3135, 0.8519], ["O", 0.5692, 0.5134, 0.6016], ["Sc", 0.7662, 0.8727, 0.4259], ["Sc", 0.6113, 0.7616, 0.7153], ["Sc", 0.3115, 0.6095, 0.7755], ["Sc", 0.9971, 0.8745, 0.5585], ["O", 0.2961, 0.3476, 0.6318], ["O", 0.0286, 0.6556, 0.3859], ["O", 0.794, 0.8864, 0.6686], ["O", 0.4294, 0.5769, 0.709], ["Sc", 0.6207, 0.5855, 0.5184], ["O", 0.7905, 0.2826, 0.5211], ["O", 0.1496, 0.9354, 0.7449], ["Sc", 0.3692, 0.155, 0.4703], ["Sc", 0.1944, 0.0366, 0.823], ["Sc", 0.1124, 0.6472, 0.628], ["Sc", 0.9073, 0.8932, 0.3064], ["Sc", 0.5657, 0.9279, 0.3405], ["Sc", 0.2048, 0.4953, 0.5155], ["O", 0.516, 0.3681, 0.3849], ["O", 0.1941, 0.3771, 0.7476], ["Sc", 0.4449, 0.2982, 0.5901], ["O", 0.7468, 0.9229, 0.3356], ["Sc", 0.4837, 0.9408, 0.7819], ["O", 0.8591, 0.7681, 0.2412], ["O", 0.1198, 0.581, 0.715], ["O", 0.0613, 0.8232, 0.8431], ["O", 0.9296, 0.0429, 0.7556], ["O", 0.6229, 0.3123, 0.7884], ["O", 0.0506, 0.5018, 0.4745], ["O", 0.0844, 0.112, 0.8615], ["O", 0.9703, 0.2823, 0.8193], ["Sc", 0.2192, 0.1556, 0.3382], ["Sc", 0.3993, 0.565, 0.6165], ["Sc", 0.1974, 0.6479, 0.4149], ["Sc", 0.0959, 0.1977, 0.6084], ["O", 0.595, 0.9129, 0.4276], ["Sc", 0.9568, 0.5223, 0.3194], ["O", 0.6852, 0.1343, 0.3358], ["O", 0.7681, 0.553, 0.4746], ["O", 0.8106, 0.726, 0.5825], ["O", 0.2852, 0.7811, 0.7877], ["Sc", 0.5859, 0.2506, 0.7056], ["O", 0.905, 0.4971, 0.6058], ["O", 0.3783, 0.1116, 0.3177], ["O", 0.6149, 0.5223, 0.8476], ["Sc", 0.1798, 0.3195, 0.8306], ["O", 0.9768, 0.2569, 0.6533], ["O", 0.0729, 0.7405, 0.5525], ["Sc", 0.034, 0.1284, 0.4774], ["Sc", 0.4736, 0.7266, 0.4687], ["Sc", 0.707, 0.5512, 0.3922], ["O", 0.7192, 0.0644, 0.6166], ["O", 0.3909, 0.0734, 0.8548], ["O", 0.4212, 0.5762, 0.5305], ["Sc", 0.2901, 0.8834, 0.5323], ["Sc", 0.6493, 0.0929, 0.4794], ["Sc", 0.947, 0.8851, 0.7132], ["O", 0.6777, 0.0779, 0.8326], ["O", 0.2948, 0.5381, 0.4291], ["O", 0.4555, 0.0364, 0.7093], ["O", 0.2323, 0.9384, 0.4583], ["Sc", 0.2666, 0.0089, 0.6701], ["Sc", 0.3706, 0.3693, 0.7183], ["O", 0.5375, 0.7758, 0.6264], ["O", 0.6365, 0.3042, 0.6217], ["Sc", 0.078, 0.7094, 0.7704], ["O", 0.6226, 0.4685, 0.7083], ["O", 0.3186, 0.0949, 0.5582], ["O", 0.3004, 0.5153, 0.8484], ["O", 0.4517, 0.9175, 0.2633], ["O", 0.2858, 0.8527, 0.6281], ["O", 0.5088, 0.9784, 0.5427], ["Sc", 0.7466, 0.5546, 0.7761], ["O", 0.292, 0.3688, 0.3348], ["O", 0.3319, 0.2612, 0.8027], ["O", 0.9143, 0.6806, 0.7057], ["O", 0.1188, 0.6913, 0.269], ["O", 0.9095, 0.5207, 0.801], ["O", 0.5743, 0.6214, 0.427], ["Sc", 0.0157, 0.3742, 0.7273], ["Sc", 0.8867, 0.058, 0.8374], ["O", 0.0812, 0.9913, 0.6402], ["O", 0.2212, 0.1893, 0.4271], ["Sc", 0.8874, 0.1703, 0.347], ["O", 0.8434, 0.7653, 0.3775], ["Sc", 0.0486, 0.838, 0.4137], ["Sc", 0.8028, 0.2765, 0.6041], ["O", 0.0218, 0.1095, 0.3133], ["O", 0.6104, 0.9427, 0.7179], ["Sc", 0.8087, 0.0777, 0.6973], ["O", 0.7589, 0.8896, 0.8816], ["O", 0.5128, 0.7643, 0.7958], ["O", 0.6732, 0.8022, 0.5079], ["O", 0.7907, 0.2565, 0.7246], ["O", 0.3445, 0.8097, 0.3637], ["O", 0.9642, 0.9163, 0.471], ["O", 0.11, 0.93, 0.3363], ["O", 0.871, 0.1034, 0.4323], ["Sc", 0.7565, 0.5534, 0.6383], ["Sc", 0.2721, 0.8903, 0.3077], ["Sc", 0.5063, 0.9397, 0.634], ["O", 0.4595, 0.3569, 0.5036], ["Sc", 0.3846, 0.4195, 0.419], ["O", 0.6954, 0.3237, 0.8935], ["Sc", 0.6282, 0.7151, 0.8466], ["H", 0.1539, 0.6677, 0.2352], ["H", 0.5024, 0.9956, 0.2375], ["H", 0.7855, 0.6778, 0.2288], ["H", 0.2172, 0.3905, 0.3298], ["H", 0.0184, 0.7823, 0.8795], ["H", 0.6555, 0.0521, 0.873], ["H", 0.3892, 0.0236, 0.8894], ["H", 0.7474, 0.4148, 0.9113]]}, "definitions": "The barrier for holes is the channel's valence edge less the insulator's, and that for electrons is the insulator's conduction edge less the channel's. By our own rule, the glass's valence edge passes over one filled level for every 20 anions, which in oxides usually puts it 0.2 to 0.7 eV under the highest, and with nitrogen can put it further. Its conduction edge passes over up to as many empty levels that are spread over fewer than ten atoms.", "run_times": ["r²SCAN and HSE06 on the channel in our DFT code, 2 runs (3 to 12 atoms): 8 to 30 s each on 16 vCPUs (AMD EPYC, Intel Xeon).", "melt, quench and vibrations of the glass with PET-MAD, 6 runs (105 atoms): 959 to 2,937 s each on 4 vCPUs (AMD EPYC, Intel Xeon).", "r²SCAN relaxation of the glass in our DFT code, 6 runs (105 atoms): 75 to 466 s each on 16 vCPUs (AMD EPYC, Intel Xeon).", "levels of the glass in our DFT code, once with HSE06 and twice with dielectric-dependent PBE0, 6 runs (105 atoms): 253 to 497 s each on 16 vCPUs (AMD EPYC).", "melt and quench of the film with PET-MAD, 16 runs (127 atoms): 1,315 to 2,535 s each on 4 vCPUs (AMD EPYC, Intel Xeon).", "relaxation of the sheet on the film with PET-MAD and D3, 16 runs (163 atoms): 254 to 570 s each on 4 vCPUs (AMD EPYC, Intel Xeon).", "r²SCAN+rVV10 relaxation of the stack in our DFT code, 16 runs (163 atoms): 51 to 267 s each on 16 vCPUs (AMD EPYC, Intel Xeon)."]}